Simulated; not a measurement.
{"formula": "Mn2FeCo2IrAl2", "space_group": "P-4m2", "property": "plasma frequency and Fermi velocity", "method": {"name": "r²SCAN", "program": "The DFT code and BoltzTraP2 26.3.1", "known_error": "In our tests on 28 metals, its plasma frequencies missed the measured ones by 13% in the median and were mostly too high, most of all in the magnets Fe and FeSn, at 1.7 and 2.6 times the measured."}, "notes": ["BoltzTraP2 interpolated the bands from 189 irreducible k-points. The sums over the Fermi surface are at 300 K, without spin–orbit coupling. The plasma frequency is Drude's, unscreened. All electrons are taken to have one mean free path λ, which isn't calculated. Correlations that make electrons heavier are left out.", "These are the figures of the magnetic order that is given, and can change much with that order.", "The remaining notes are on the crystal's structure and ground state.", "r²SCAN puts the magnetic metals Cr, Fe and Co too low in energy beside many of their compounds, so one that has been made can seem unstable, most of all where that element is among its competing phases.", "r²SCAN can give a metal moments that are too large, or that the real one lacks, and can choose the wrong order."], "structure": {"cell": {"a": 4.12, "c": 5.847}, "sites": [["Mn", "2g", 0, 0.5, 0.2414], ["Fe", "1a", 0, 0, 0], ["Co", "1b", 0.5, 0.5, 0], ["Co", "1d", 0, 0, 0.5], ["Ir", "1c", 0.5, 0.5, 0.5], ["Al", "2g", 0, 0.5, 0.7498]], "relaxed_in": "r²SCAN", "starting_structure": "a calculated one from the Open Quantum Materials Database"}, "values": {"plasma_frequency_eV": 2.52, "rms_fermi_velocity_1e5_m_per_s": 2.6, "resistivity_times_mean_free_path_1e-16_ohm_m2": 21.8, "lowest_plasma_frequency_eV": 2.47, "highest_plasma_frequency_eV": 2.61, "resistivity_times_mean_free_path_along_best_axis_1e-16_ohm_m2": 21.3, "resistivity_times_mean_free_path_along_worst_axis_1e-16_ohm_m2": 22.0, "spin_polarisation_of_current_percent": 98}, "ground_state": {"method": "r²SCAN", "program": "dft", "energy_above_hull_meV_per_atom": 129, "magnetic_order": "ferrimagnetic"}, "notes_on_the_results": {"notes": ["The plasma frequency is 2.47 eV in the ab plane and 2.61 along c, with a root mean square of 2.52.", "The resistivity times λ is 22.0 × 10⁻¹⁶ Ω m² in the ab plane and 21.3 along c, with a harmonic mean of 21.8.", "The mean plasma frequency is 2.51 eV for the majority spin and 0.25 eV for the minority spin, which add in squares. In these sums the two spins have 0.43 and 0.01 states per eV and atom, with root-mean-square velocities of 2.62 and 1.61 × 10⁵ m/s. With one relaxation time, the current's spin polarisation is 98%, in favour of the majority spin."]}, "run_times": {"this_property": ["r²SCAN single point with band energies, 3 runs (8 atoms, 864 k-points, spin-polarised): from 17 s (bands at 84 k-points) to 27 s (bands at 320 k-points) on 16 vCPUs (AMD EPYC), summing to 69 s.", "BoltzTraP2, band interpolation and Boltzmann transport, 2 runs (8 atoms, 12 bands): 4 s (84 irreducible k-points) and 4 s (189 irreducible k-points) on 4 vCPUs (AMD EPYC).", "Together these used 19 vCPU-minutes."]}}